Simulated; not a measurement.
{"formula": "Zn3TeO6", "space_group": "R3", "property": "electronic permittivity and Born charges", "method": {"name": "HSE06 perturbation theory, with the ions held, on the structure from r²SCAN", "program": "dft", "known_error": "In our tests of HSE06 on 19 crystals without moments, the electronic permittivity was typically 2% from the measured one, and at worst 35% too low."}, "notes": ["The indices and the reflectance, at normal incidence, hold well below the gap and above the vibrations, and the polarisability is by Clausius and Mossotti's relation. A single permittivity is a mean over directions, and the single index and the reflectance follow from the mean electronic permittivity. The principal indices are listed lowest first, and the birefringence is their spread.", "Tensors have x along a and y in the plane of a and b, and a Born tensor is that of the atom at its site's listed position, with a row for each direction of the field. An element's sites are numbered in the structure's order.", "The structure's stability wasn't tested in HSE06.", "The values leave out spin–orbit coupling.", "The remaining notes are on the crystal's structure and ground state.", "The gap of an oxide of Zn, Cd, In or tetravalent Sn in r²SCAN is often half the real one."], "caution": "The crystal's structure or ground state is in some doubt; see the notes after the results.", "values": {"electronic_permittivity": 3.94, "refractive_index": 1.99, "principal_refractive_indices": [1.963, 1.997, 1.997], "birefringence": 0.034, "reflectance_below_the_gap": 0.109, "electronic_polarisability_Å3_per_formula_unit": 12.7, "electronic_permittivity_tensor": [[3.99, 0, 0], [0, 3.99, 0], [0, 0, 3.86]], "born_charges_e": [{"site": "Zn1", "mean": 2.28, "tensor": [[2.51, -0.06, 0], [0.06, 2.51, 0], [0, 0, 1.82]]}, {"site": "Zn2", "mean": 2.61, "tensor": [[2.58, 0.23, 0], [-0.23, 2.58, 0], [0, 0, 2.67]]}, {"site": "Zn3", "mean": 2.42, "tensor": [[2.35, -0.16, 0], [0.16, 2.35, 0], [0, 0, 2.56]]}, {"site": "Te", "mean": 5.04, "tensor": [[5.1, -0.07, 0], [0.07, 5.1, 0], [0, 0, 4.9]]}, {"site": "O1", "mean": -2.07, "tensor": [[-2.05, 0.22, -0.19], [0.21, -2.2, 0.47], [-0.2, 0.61, -1.95]]}, {"site": "O2", "mean": -2.04, "tensor": [[-1.94, -0.22, 0.06], [-0.24, -2.17, -0.43], [0.15, -0.41, -2.03]]}]}, "structure": {"cell": {"a": 5.19, "c": 13.794}, "sites": [["Zn", "3a", 0, 0, 0], ["Zn", "3a", 0, 0, 0.2201], ["Zn", "3a", 0, 0, 0.4919], ["Te", "3a", 0, 0, 0.7068], ["O", "9b", 0.0321, 0.6994, 0.7786], ["O", "9b", 0.0452, 0.3708, 0.2844]], "relaxed_in": "r²SCAN", "starting_structure": "a calculated one from the Open Quantum Materials Database"}, "ground_state": {"method": "r²SCAN", "program": "dft", "energy_above_hull_meV_per_atom": 30, "magnetic_order": "none"}, "notes_on_the_results": {"notes": ["The remaining notes are on the crystal's structure and ground state.", "The crystal lies 30 meV per atom above another structure of this formula, one built by analogy with a form of Zn₂CoTeO₆, in space group C2/c.", "Another structure of this formula, a measured one (COD 2211529) in space group C2/c, lies 23 meV per atom below the crystal."]}, "run_times": {"this_property": ["HSE06 single point (10 atoms, 50 k-points): 16 s on 16 vCPUs (Intel Xeon).", "HSE06 DFPT permittivity and Born charges with their ground state (10 atoms, 50 k-points, further k-points of its own for the field's response): 81 s on 16 vCPUs (Intel Xeon).", "Together these used 26 vCPU-minutes."]}}